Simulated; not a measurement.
{"formula": "CuMgRhF6", "space_group": "P4_2nm", "property": "elastic stiffness", "method": {"name": "r²SCAN, from the stresses under strains of about 1% with the atoms relaxed, at 0 K", "program": "dft", "known_error": "In our tests of r²SCAN on semiconductors and insulators without moments, the bulk modulus was typically 6% from the measured one (167 crystals), and the shear modulus 4%, mostly too high (57)."}, "notes": ["The constants are the independent ones, in Voigt's notation, with x along a and y in the plane of a and b.", "The first three moduli are a polycrystal's, as Hill's means of Reuss's and Voigt's bounds, and they give the sound speeds and the Debye temperature. The hydrostatic bulk modulus is a single crystal's, in the limit of zero pressure. The minimum conductivity is Cahill's estimate of what vibrations alone would carry in the same solid fully disordered, at high temperature, and isn't the crystal's.", "An elastically stable crystal can still have unstable vibrations.", "The remaining notes are on the crystal's structure and ground state.", "r²SCAN puts Cu's and Ag's filled d levels too high, so such a compound's gap is typically 1 to 2 eV too narrow, and can close."], "caution": "Some of these results are doubtful; see the notes after them.", "values": {"bulk_modulus_GPa": 105, "shear_modulus_GPa": 27.7, "young_modulus_GPa": 76.4, "poisson_ratio": 0.38, "elastically_stable": true, "elastic_constants_GPa": {"C11": 118, "C12": 95.1, "C13": 92.2, "C33": 166, "C44": 25.7, "C66": 69.6}, "density_g_per_cm3": 4.75, "hydrostatic_bulk_modulus_GPa": 104, "bulk_modulus_bounds_GPa": [104, 107], "shear_modulus_bounds_GPa": [23.1, 32.3], "universal_anisotropy_index": 2.0, "bulk_over_shear_modulus": 3.8, "young_moduli_along_x_y_z_GPa": [37.2, 37.2, 86.0], "linear_compressibilities_along_x_y_z_per_TPa": [4.04, 4.04, 1.54], "longitudinal_sound_speed_km_per_s": 5.47, "transverse_sound_speed_km_per_s": 2.41, "mean_sound_speed_km_per_s": 2.72, "debye_temperature_K": 356, "minimum_lattice_thermal_conductivity_W_per_m_K": 1.1}, "structure": {"cell": {"a": 4.743, "c": 9.465}, "sites": [["Cu", "2a", 0, 0, 0], ["Mg", "2a", 0, 0, 0.3308], ["Rh", "2a", 0, 0, 0.6656], ["F", "4c", 0.1903, 0.1903, 0.4995], ["F", "4c", 0.1988, 0.1988, 0.1718], ["F", "4c", 0.2032, 0.2032, 0.8253]], "relaxed_in": "r²SCAN", "starting_structure": "a calculated one from the Alexandria database"}, "ground_state": {"method": "r²SCAN", "program": "dft", "energy_above_hull_meV_per_atom": 109, "magnetic_order": "none"}, "notes_on_the_results": {"notes": ["The crystal is so anisotropic that its polycrystal's shear modulus, and what follows from that, is only a rough guide."]}, "run_times": {"this_property": ["r²SCAN relaxation in a fixed cell for the elastic constants, 5 runs (18 atoms, 216 k-points): from 15 s (2 steps) to 39 s (4 steps) on 16 vCPUs (AMD EPYC), summing to 2.5 min."]}}